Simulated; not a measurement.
{"step": "Zr(CH3)2* → Zr(CH3)* + CH3*", "face": "D0₂₃-ZrAl₃(110)", "about": "Part of a network of reactions for the thermal atomic layer deposition of ZrAl3 on itself. The slab was cut from the crystal at rev-vdW-DF2's lattice (a = 4.007, c = 17.296 Å), and is 8.6 Å thick, with its lowest 57% of atoms held and Al outermost. In rev-vdW-DF2 it had the lowest surface energy of 26 endings of 5 low-index faces that aren't polar, each in its smallest cell, at chemical potentials midway between those of the film's equilibria with its two neighbouring solids. In rev-vdW-DF2's tests of this slab with Cl, CO and an adatom, a finer k-mesh than the energies' moved an energy of adsorption by up to 0.03 eV (1.9%), a wider cell (where the site was the same) by 0.01 eV (0.7%), and more held layers by 0.05 eV (3.6%), where the percentages are of those energies' mean size. The film is taken to be this form of the crystal, though it may grow in another, or be amorphous.", "method": "Plane-wave PAW DFT in our DFT code. rev-vdW-DF2 made the structures and vibrations, from starts that learned potentials proposed, and r²SCAN+rVV10, optB88-vdW and RPBE are single points on those structures. optB88-vdW is close kin to rev-vdW-DF2, so their agreement shows little, and RPBE has no dispersion, so it binds large fragments too weakly. A star marks what is adsorbed. Each fragment is alone in its cell on a clean face, where a film that grows is crowded and rough. Energies are electronic, with no zero-point energy unless they say so. The slab is Al66Zr18, with its lowest 48 atoms held, in a cell of 1.47 nm² by 25 Å, with a dipole correction. Its k-mesh is 2×2 shifted for structures and 3×3 shifted for energies, which are extrapolated from a Gaussian smearing of 0.2 eV. Each energy had a search for lower electronic states. rev-vdW-DF2's also tested for a magnet, and the other methods have spin only where it found one. Wavenumbers are with the slab held still, so by the reduced mass the stretch of a bond to one of its atoms is too low, by up to about half where that atom is much the lighter. Reactants and products are each at their lowest found, and apart, from runs that aren't among those timed here. Atoms count as bonded within 1.22 times the sum of their covalent radii plus 0.1 Å, and hollows of different stacking aren't told apart.", "search": "The learned potential PET-MAD began 18 scans and 40 guesses with the bonds half made, and refined the lowest, which it also tried at 24 other places. Another learned potential climbed from 32 copies of the lowest tops. DFT tried 2 of the lowest paths, and a lower one may exist. Moves between sites and conformers are taken to be faster than the step. One calculator jumped between all these structures, which is the likely cause of any warning on its trajectory's energy.", "known_errors": ["Against 15 barriers of small molecules on Ru, Rh, Ir and NiAl, derived from measurements (three are those of functionals that match molecular beams, one of them RPBE), the mean absolute error was 0.41 eV (46% of the mean size) in rev-vdW-DF2, 0.50 (55%) in r²SCAN+rVV10, 0.35 (39%) in optB88-vdW and 0.16 (18%) in RPBE. On average rev-vdW-DF2 put the 7 from the gas 0.56 eV (77%) too low, the 5 splittings on the surface 0.29 eV (31%) too low and the 3 recombinations 0.28 eV (22%) too high. In rev-vdW-DF2, 29 differences between them of over 0.2 eV (0.87 on average) were 58% off, and 86% had the right sign. So rev-vdW-DF2 missed our pass mark (0.2 eV and 25%, with differences under 50% off and 85% right in sign). RPBE met it. Trends between faces are barely tested. No measured case had a halogen, a precursor or a large ligand, or was on Mo or a silicide.", "In all 26 whole reactions that were checked against tabulated enthalpies (of metal halides, carbonyls and RuO₄), all four methods put the way from the gaseous precursor to the film too far uphill, by a mean 1.6 to 1.9 eV a molecule (47% to 57% of the mean size). Their spread doesn't show this error, and how it's shared among the steps is unknown.", "A random 162 steps were searched again on PET-MAD alone, about three times as hard and from another seed. In rev-vdW-DF2 its top was over 0.1 eV lower (about 14% of a typical barrier) in 24, and that much higher in 11. Only 10 of the lower ones were converged saddles that lead to the products, and those were at most 0.5 eV lower.", "As a test of the program alone, VASP made r²SCAN+rVV10 single points on the same structures for 1099 steps of smaller fragments without spin. Its barriers differed from our DFT code's by a mean 0.004 eV (0.6% of their mean size), and by at most 0.03."], "outcome": "The top is a saddle that was converged on DFT's forces, with a negative curvature along its mode. DFT relaxations from its two sides gave the structures before and after it. Those could stop at 0.05 eV/Å, so either may be a shelf and no true minimum.", "top_above_the_reactants_eV": {"rev-vdW-DF2": 0.98, "r²SCAN+rVV10": 1.11, "optB88-vdW": 0.91, "RPBE": 0.8, "range": "0.31 eV, 33% of their mean size (0.20 eV without RPBE)"}, "reaction_energy_eV": {"rev-vdW-DF2": 0.49, "r²SCAN+rVV10": 0.59, "optB88-vdW": 0.42, "RPBE": 0.2, "range": "0.39 eV, 92% of their mean size (0.17 eV without RPBE)", "signs": "agree"}, "rates": {"about": "By transition-state theory, at kT/h over the highest in free energy of the top and the two sides, with no tunnelling, diffusion or count of equivalent paths. Where two fragments meet, a constant is per site, and is to be multiplied by both coverages. The adsorbate's atoms vibrate harmonically on a rigid slab, with imaginary modes and those under 50 cm⁻¹ raised to that, which understates the entropy of what is loosely bound.", "°C": [200, 300, 400], "forward": {"rev-vdW-DF2_zero_point_change_to_the_top_eV": -0.04, "rev-vdW-DF2_prefactor_over_the_top_at_300_°C_per_s": "1.9e+14", "log10_rate_constant_per_s": {"rev-vdW-DF2": [4.1, 6.0, 7.3], "r²SCAN+rVV10": [2.8, 4.8, 6.3], "optB88-vdW": [4.9, 6.6, 7.8], "RPBE": [6.1, 7.6, 8.7], "range": [3.3, 2.8, 2.4], "range_without_RPBE": [2.1, 1.8, 1.5]}}, "backward": {"rev-vdW-DF2_zero_point_change_to_the_top_eV": -0.01, "rev-vdW-DF2_prefactor_over_the_top_at_300_°C_per_s": "7.9e+11", "log10_rate_constant_per_s": {"rev-vdW-DF2": [6.8, 7.7, 8.3], "r²SCAN+rVV10": [6.5, 7.4, 8.1], "optB88-vdW": [6.8, 7.7, 8.3], "RPBE": [5.6, 6.7, 7.5], "range": [1.2, 1.0, 0.8], "range_without_RPBE": [0.3, 0.3, 0.2]}}}, "in_rev-vdW-DF2": {"apart": {"Zr(CH3)2*": "Zr to 5 Al; C to 1 Al (×2)", "Zr(CH3)*": "Zr to 5 Al", "CH3*": "C to 1 Al"}, "along_the_path": {"before": {"eV_against_the_top_on_the_structures_mesh": -0.97, "parting_Zr1–C2_Å": 2.33, "bonded": "Zr to 5 Al; C to 1 Al (×2)"}, "top": {"eV_against_the_top_on_the_structures_mesh": 0.0, "parting_Zr1–C2_Å": 4.2, "bonded": "Zr to 5 Al; C to 1 Al"}, "after": {"eV_against_the_top_on_the_structures_mesh": -0.02, "parting_Zr1–C2_Å": 4.34, "bonded": "Zr to 5 Al; C to 1 Al"}}, "at_the_top": {"bonds_to_the_slab_Å": {"Zr1–Al(s)": [2.78, 2.87, 2.88, 2.89, 2.92], "C2–Al(s)": [2.04]}, "own_bonds_Å": {"C2–H3": 1.1, "C2–H4": 1.1, "C2–H5": 1.1, "Zr1–C6": 2.23, "C6–H7": 1.1, "C6–H8": 1.11, "C6–H9": 1.11}, "bader_charge_e": -0.11, "bader_charges_e": {"Zr1": 1.17, "C2": -0.69, "H3": -0.0, "H4": -0.0, "H5": -0.03, "C6": -0.53, "H7": 0.0, "H8": -0.01, "H9": -0.01}, "work_function_eV": {"clean": 4.21, "with_it": 4.36}, "largest_move_of_a_slab_atom_Å": 0.4, "wavenumbers_cm-1": "30 47 57 58 119 122 143 157 214 285 292 418 467 566 615 1072 1138 1350 1357 1372 1380 2880 2884 2948 2952 2984 2985", "structure_Å": "Zr1 0.00 0.00 1.27; C2 -4.02 1.11 1.75; H3 -3.96 0.36 2.56; H4 -3.70 2.09 2.14; H5 -5.09 1.19 1.48; C6 0.30 -0.14 3.47; H7 0.60 -1.13 3.85; H8 -0.66 0.14 3.97; H9 1.07 0.59 3.79; Al(s) -0.09 0.01 -1.51; Al(s) -2.68 0.52 0.33; Al(s) -0.64 2.53 0.08; Al(s) 0.43 -2.49 -0.19; Al(s) 2.44 -0.47 -0.20"}}, "doubts": ["Some of these results are doubtful; see the notes after them."], "notes_on_the_results": {"doubts": ["On a rigid slab the saddle has no imaginary mode, so its lowest one is left out of the rates."]}, "run_times": ["a search for a fragment's poses with the learned potential PET-MAD (93 atoms): 774 s on 16 vCPUs (AMD EPYC).", "a search for a step's saddles with the learned potential PET-MAD (93 atoms): 1,797 s on 16 vCPUs (AMD EPYC).", "rev-vdW-DF2 search for a saddle and its ends in our DFT code, with the learned potential PET-MAD choosing the steps (93 atoms): 1,155 s on 16 vCPUs (Intel Xeon).", "rev-vdW-DF2 relaxation of a slab in our DFT code (84 atoms): 34 s on 16 vCPUs (Intel Xeon).", "rev-vdW-DF2 single point on a slab in our DFT code, with a search for lower electronic states, 3 runs (84 to 93 atoms): 63 to 272 s each on 16 vCPUs (AMD EPYC, Intel Xeon).", "r²SCAN+rVV10 single point on a slab in our DFT code, with a search for lower electronic states, 2 runs (84 to 93 atoms): 99 to 261 s each on 16 vCPUs (AMD EPYC, Intel Xeon).", "optB88-vdW single point on a slab in our DFT code, with a search for lower electronic states, 2 runs (84 to 93 atoms): 39 to 56 s each on 16 vCPUs (AMD EPYC).", "RPBE single point on a slab in our DFT code, with a search for lower electronic states, 2 runs (84 to 93 atoms): 31 to 37 s each on 16 vCPUs (AMD EPYC).", "searches for saddles and their ends with a learned potential, and not DFT (93 atoms): 14 s on one shared H100.", "rev-vdW-DF2 force constants of an adsorbate by finite differences in our DFT code, 2 runs (93 atoms): 616 to 1,065 s each on 16 vCPUs (Intel Xeon)."]}